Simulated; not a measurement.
{"formula": "Y3Mg3PdPt2", "space_group": "P-62m", "property": "optical response and colour of a metal", "method": {"name": "r²SCAN", "program": "dft", "known_error": "In our tests on 21 metals, its reflectance near 633 nm missed the measured one by 4 percentage points in the median, but by 19 to 28 in copper, TiN and AuAl₂, and in an earlier test by 38 in VN."}, "notes": ["The spectrum is that of independent particles, without local fields or spin–orbit coupling. The free electrons' damping isn't calculated, but taken as 0.1 eV. The transitions between bands are smeared by 0.1 eV, and their lifetimes, which would smooth peaks and dips, are left out.", "A reflectance is a flat surface's at normal incidence, and the colour is that of its mirror reflection in daylight. They and ε are means over polarisations. The film is free-standing and has that mean ε, and the sunlight is AM1.5G. The sphere is far smaller than the wavelength, and a value for a range is a mean over photon energy. The dip is the lowest clear local minimum from 390 to 750 nm, and its place is only rough.", "The lowest plasmon is taken as the first energy at which ε₁ rises through zero with an ε₂ under 2, or under 5 if that zero is sharp. The strongest peak of energy loss can lie far higher. Over 8 eV ε₁ often grazes zero, so the plasmon can be many eV wide, and another zero could have counted. Its energy hasn't been tested against measurement."], "values": {"unscreened_plasma_energy_of_free_electrons_eV": 3.45, "least_unscreened_plasma_energy_over_polarisations_eV": 2.9, "polarisation_of_plasmon_and_onset": "along c", "lowest_plasmon_eV": 12.02, "interband_onset_eV": null, "reflectance_percent": {"450 nm": 49, "550 nm": 59, "633 nm": 57, "650 nm": 57}, "permittivity_at_633_nm": {"ε1": -4.6, "ε2": 16}, "dip_in_reflectance": {"wavelength_nm": 400, "reflectance_percent": 37}, "interband_ε2": {"0.5 eV": 89, "0.75 eV": 61, "1 eV": 39, "1.25 eV": 22, "1.5 eV": 15, "2 eV": 16, "3 eV": 7.5, "5 eV": 5.2}, "plasmonic_quality_−ε1/ε2_at_633_nm": 0.29, "colour_CIELAB": {"L*": 81, "a*": -6, "b*": 8, "C*": 10}, "sunlight_absorbed_by_an_opaque_piece_percent": 37, "daylight_through_a_10_nm_film_percent": 29, "width_of_hyperbolic_range_eV": 0.0, "absorption_of_a_small_sphere_in_water_um2_per_um3": {"400 to 700 nm": 25, "700 to 1350 nm": 6.2}, "mean_interband_ε2_from_800_to_2500_nm": 41}, "structure": {"cell": {"a": 7.43, "c": 4.013}, "sites": [["Y", "3f", 0.415, 0, 0], ["Mg", "3g", 0.7548, 0, 0.5], ["Pd", "1a", 0, 0, 0], ["Pt", "2d", "1/3", "2/3", 0.5]], "relaxed_in": "r²SCAN", "starting_structure": "a calculated one from the Open Quantum Materials Database"}, "ground_state": {"method": "r²SCAN", "program": "dft", "energy_above_hull_meV_per_atom": 2, "magnetic_order": "none"}, "notes_on_the_results": {"notes": ["The free electrons' plasma energy is 3.45 eV (2.9 across c and 4.4 along c). The plasmon is given for light polarised along c, where the crystal conducts best. That polarisation's ε₁ first rises through zero at 2.76 eV, but with an ε₂ of 7.6 that is too damped to count as a plasmon. The lowest zero that is sharp, or has little loss, is the plasmon at 12.02 eV.", "Up to 8 eV, the mean ε₂ of the transitions between bands has a local peak of 10 at 3.4 eV. For light polarised along c, the ε₂ of the transitions between bands is already over 1 at 0.3 eV, the lowest energy that is looked at, so no onset is given. A clear window, in which it stays under 1 just above the plasmon, is looked for only where the plasmon lies under 5 eV.", "At 633 nm, depending on the polarisation, it reflects 55% across c and 60% along c, a contrast of 5 points.", "Between 0.5 and 5 eV, a small sphere of it in water absorbs with its most prominent peak at 2.83 eV, where its cross-section for each volume is 43 μm² per μm³ and ε is −3.2 + 6.2i for the polarisation that absorbs most. By 5 eV that cross-section has risen further, to 82. The sphere's plasmon needs ε₁ near −3.5 and a small ε₂.", "From 2.77 eV to 3.08 eV, ε₁ is negative for one polarisation and positive for another. But to count as hyperbolic it has to be larger in size than ε₂ in both, and no such range is 0.05 eV wide. Within that stretch it comes nearest at 2.88 eV, where ε is −2.4 + 6.2i across c and 0.75 + 8.8i along c."]}, "run_times": {"this_property": ["r²SCAN single point with independent-particle optics (9 atoms, 396 k-points, 146 bands, k·p interpolation between the k-points): 1.7 min on 4 vCPUs (AMD EPYC)."]}}